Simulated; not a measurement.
{"formula": "ScHfSi2", "space_group": "Amm2", "property": "optical response and colour of a metal", "method": {"name": "r²SCAN", "program": "dft", "known_error": "In our tests on 21 metals, its reflectance near 633 nm missed the measured one by 4 percentage points in the median, but by 19 to 28 in copper, TiN and AuAl₂, and in an earlier test by 38 in VN."}, "notes": ["The spectrum is that of independent particles, without local fields or spin–orbit coupling. The free electrons' damping isn't calculated, but taken as 0.1 eV. The transitions between bands are smeared by 0.1 eV, and their lifetimes, which would smooth peaks and dips, are left out.", "A reflectance is a flat surface's at normal incidence, and the colour is that of its mirror reflection in daylight. They and ε are means over polarisations. The film is free-standing and has that mean ε, and the sunlight is AM1.5G. The sphere is far smaller than the wavelength, and a value for a range is a mean over photon energy. The dip is the lowest clear local minimum from 390 to 750 nm, and its place is only rough.", "The lowest plasmon is taken as the first energy at which ε₁ rises through zero with an ε₂ under 2, or under 5 if that zero is sharp. The strongest peak of energy loss can lie far higher. Over 8 eV ε₁ often grazes zero, so the plasmon can be many eV wide, and another zero could have counted. Its energy hasn't been tested against measurement."], "values": {"unscreened_plasma_energy_of_free_electrons_eV": 3.58, "least_unscreened_plasma_energy_over_polarisations_eV": 2.78, "polarisation_of_plasmon_and_onset": "along a", "lowest_plasmon_eV": 17.67, "interband_onset_eV": null, "reflectance_percent": {"450 nm": 48, "550 nm": 44, "633 nm": 46, "650 nm": 46}, "permittivity_at_633_nm": {"ε1": 6.1, "ε2": 17}, "dip_in_reflectance": {"wavelength_nm": 540, "reflectance_percent": 44}, "interband_ε2": {"0.5 eV": 32, "0.75 eV": 29, "1 eV": 24, "1.25 eV": 23, "1.5 eV": 20, "2 eV": 17, "3 eV": 16, "5 eV": 11}, "colour_CIELAB": {"L*": 73, "a*": 2, "b*": -3, "C*": 4}, "sunlight_absorbed_by_an_opaque_piece_percent": 49, "daylight_through_a_10_nm_film_percent": 28, "width_of_hyperbolic_range_eV": 0.0, "absorption_of_a_small_sphere_in_water_um2_per_um3": {"400 to 700 nm": 13, "700 to 1350 nm": 6.1}, "mean_interband_ε2_from_800_to_2500_nm": 25}, "structure": {"cell": {"a": 3.701, "b": 3.821, "c": 9.835}, "sites": [["Sc", "2a", 0, 0, 0], ["Hf", "2b", 0.5, 0, 0.283], ["Si", "2a", 0, 0, 0.7245], ["Si", "2b", 0.5, 0, 0.5618]], "relaxed_in": "r²SCAN", "starting_structure": "a calculated one from the Materials Project"}, "ground_state": {"method": "r²SCAN", "program": "dft", "energy_above_hull_meV_per_atom": 16, "magnetic_order": "none"}, "notes_on_the_results": {"notes": ["The free electrons' plasma energy is 3.58 eV (4.7 along a, 2.8 along b and 2.9 along c). The plasmon is given for light polarised along a, where the crystal conducts best. That polarisation's ε₁ first rises through zero at 1.65 eV, but with an ε₂ of 12 that is too damped to count as a plasmon. The lowest zero that is sharp, or has little loss, is the plasmon at 17.67 eV.", "For light polarised along a, the ε₂ of the transitions between bands is already over 1 at 0.3 eV, the lowest energy that is looked at, so no onset is given. A clear window, in which it stays under 1 just above the plasmon, is looked for only where the plasmon lies under 5 eV.", "At 633 nm, by axis, ε is 4.6 + 12i along a, 8.5 + 20i along b and 5.1 + 20i along c. Depending on the polarisation, it reflects 40% along a, 49% along b and 50% along c, a contrast of 10 points.", "The absorption of a small sphere of it in water has no strong, clear peak between 0.5 and 5 eV, but rises to 45 μm² per μm³ by 5 eV. The sphere's plasmon needs ε₁ near −3.5 and a small ε₂.", "From 3.85 eV to 6.02 eV, ε₁ is negative for one polarisation and positive for another, and that is the widest of several such stretches. But to count as hyperbolic it has to be larger in size than ε₂ in both, and no such range is 0.05 eV wide. Within that stretch it comes nearest at 5.00 eV, where ε is −0.88 + 12i along a, −1.6 + 9.7i along b and 2.1 + 9.9i along c."]}, "run_times": {"this_property": ["r²SCAN single point with independent-particle optics (4 atoms, 864 k-points, 55 bands, k·p interpolation between the k-points): 50 s on 4 vCPUs (AMD EPYC)."]}}